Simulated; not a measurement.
{"formula": "Rb2AlBr5", "space_group": "I4mm", "property": "electric field gradients and quadrupole couplings", "method": {"name": "r²SCAN+rVV10", "program": "dft", "known_error": "In our tests on 74 crystals, 83 quadrupole couplings of various elements lay typically 10% from the measured ones, and within 25% four times in five, though small ones can be far off."}, "notes": ["The gradients are for atoms at rest. Vzz is the tensor's principal value of largest size. A coupling is the size of eQVzz/h, for the isotope's tabulated quadrupole moment Q (Stone, IAEA, INDC(NDS)-0833, 2021). A site's number counts its element's sites in the structure's order.", "The remaining notes are on the crystal's structure and ground state.", "The gap of a halide in r²SCAN+rVV10 is typically 25 to 35% too narrow, by our tests."], "values": {"sites": {"Rb": {"Vzz_1e21_V_per_m2": 1.34, "asymmetry": 0.49, "isotope": "87Rb", "quadrupole_coupling_size_MHz": 4.31, "highest_NQR_line_MHz": 2.24}, "Al": {"Vzz_1e21_V_per_m2": 0.69, "asymmetry": 0.0, "isotope": "27Al", "quadrupole_coupling_size_MHz": 2.44, "highest_NQR_line_MHz": 0.731}, "Br1": {"Vzz_1e21_V_per_m2": 24.6, "asymmetry": 0.0, "Vzz_axis": "along c (towards a neighbouring Al)", "isotope": "79Br", "quadrupole_coupling_size_MHz": 184, "highest_NQR_line_MHz": 91.9}, "Br2": {"Vzz_1e21_V_per_m2": 21.7, "asymmetry": 0.39, "Vzz_axis": "towards a neighbouring Al", "isotope": "79Br", "quadrupole_coupling_size_MHz": 162, "highest_NQR_line_MHz": 83.0}}}, "structure": {"cell": {"a": 7.635, "c": 9.621}, "sites": [["Rb", "4b", 0, 0.5, 0], ["Al", "2a", 0, 0, 0.2027], ["Br", "2a", 0, 0, 0.962], ["Br", "8c", 0.2231, 0.2231, 0.2548]], "relaxed_in": "r²SCAN+rVV10", "starting_structure": "a calculated one from the Alexandria database"}, "ground_state": {"method": "r²SCAN+rVV10", "program": "dft", "energy_above_hull_meV_per_atom": 42, "magnetic_order": "none"}, "notes_on_the_results": {"notes": ["By Löwdin's projections, Br1's p orbital along the axis of Vzz holds 1.65 electrons, and the two across it 1.91 each on average; Br2's p orbital along the axis of Vzz holds 1.68 electrons, and the two across it 1.92 each on average. These counts move charge from anions to cations, so they compare only between sites with like neighbours, and to about 0.03 electron. In our tests such counts followed large changes of a gradient, but not always those of about 10%."]}, "run_times": {"this_property": ["r²SCAN+rVV10 single point with electric field gradients (8 atoms, 5×5×5 k-mesh): 18 s on 4 vCPUs (Intel Xeon).", "r²SCAN+rVV10 single point (8 atoms, 5×5×5 k-mesh): 33 s on 4 vCPUs (Intel Xeon).", "Together these used 3.4 vCPU-minutes."]}}